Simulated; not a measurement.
{"formula": "LiInRh4O8", "space_group": "F-43m", "property": "Bader charges", "method": {"name": "r²SCAN, with Bader's analysis of the density", "program": "our DFT code", "known_error": "In our tests on over 100 crystals, our DFT code's and VASP's mean charges of an element differed by 0.01 e in the median, and by about 0.3 e at most, in perchlorates, where our DFT code's match a calculation with all the electrons."}, "notes": ["Sites are numbered by element in the order of the structure's list, and are given only where an element's atoms differ by 0.05 e or more.", "A Bader charge is not an oxidation state: in a salt it's usually smaller, and in an alloy it also counts how the atoms share the space.", "Our own script averages the atoms' charges, and gives any maximum of the density on a bond between two like atoms of a non-metal or metalloid to those atoms.", "The remaining notes are on the crystal's structure and ground state.", "The gap of an oxide of Zn, Cd, In or tetravalent Sn in r²SCAN is often half the real one."], "values": {"mean_charges_e": {"Li": 0.91, "In": 1.87, "Rh": 1.36, "O": -1.02}, "charges_of_unlike_sites_e": {"O1": -1.06, "O2": -0.99}, "mean_basin_volumes_Å3": {"Li": 3.5, "In": 15.4, "Rh": 11.9, "O": 11.9}}, "structure": {"cell": {"a": 8.648}, "sites": [["Li", "4a", 0, 0, 0], ["In", "4c", 0.25, 0.25, 0.25], ["Rh", "16e", 0.6272, 0.6272, 0.6272], ["O", "16e", 0.3885, 0.3885, 0.3885], ["O", "16e", 0.8615, 0.8615, 0.8615]], "relaxed_in": "r²SCAN", "starting_structure": "a calculated one from the Materials Cloud three-dimensional crystals database, as copied in the data set Massive Atomic Diversity"}, "ground_state": {"method": "r²SCAN", "program": "our DFT code", "energy_above_hull_meV_per_atom": 5, "magnetic_order": "none"}, "run_times": {"this_property": ["Our DFT code, r²SCAN single point with Bader charges (14 atoms, 6×6×6 k-mesh): 12 s on 4 vCPUs (AMD EPYC)."]}}